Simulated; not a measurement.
{"formula": "Ti4CoNi", "space_group": "P4/mmm", "property": "magnetic ground state among collinear orders", "method": {"name": "r²SCAN", "program": "dft", "known_error": "On metals of V to Ni other than oxides and halides in our tests, it told rightly whether a magnet has a net moment or is an antiferromagnet in 82 of 96, made strong magnets' net moments 14% too large on average, and gave moments to 13 of 22 that have no magnetic order. Its competing phases and elements may have used any of our builds. Put on one zero, their energies agreed within 0.13 meV per atom in nine of ten, but about one magnetic run in fifty ended in another state."}, "notes": ["The moments are spins alone, and a site's is that within a sphere whose radius is about 0.4 of its atom's shortest bond.", "A label such as Ti2 counts that element's sites, in the structure's order.", "The polarisation is averaged over about 0.1 eV.", "Moments that are too large can reverse the polarisation's sign, as they do in iron.", "r²SCAN puts the magnetic metals Cr, Fe and Co too low in energy beside many of their compounds, so one that has been made can seem unstable, most of all where that element is among its competing phases.", "In our tests r²SCAN made most magnetic metals' net moments too large, a few by over half. A weak moment can be several times too large, and even a large one may not be real."], "caution": "Some of these results are doubtful; see the notes after them.", "structure": {"cell": {"a": 2.994, "c": 9.647}, "sites": [["Ti", "2g", 0, 0, 0.3425], ["Ti", "2h", 0.5, 0.5, 0.155], ["Co", "1a", 0, 0, 0], ["Ni", "1d", 0.5, 0.5, 0.5]], "relaxed_in": "r²SCAN", "starting_structure": "a calculated one from the Open Quantum Materials Database"}, "values": {"magnetic_order": "ferromagnetic", "kind_of_order_is_decided_in_this_method": false, "net_moment_μB_per_formula_unit": 0.7, "magnetisation_T": 0.094, "site_moments_μB": {"Ti2": -0.16, "Co": 1.23, "Ni": 0.08}, "spin_polarisation_at_fermi_level_percent": 5, "list_of_orders": [{"order": "spins opposed in none of the Co–Co pairs at 3.00 Å and all at 9.63 Å", "energy_meV_per_magnetic_atom": -0.2}, {"order": "parallel spins", "energy_meV_per_magnetic_atom": 0}, {"order": "spins opposed in none of the Co–Co pairs at 3.00 Å and half at 9.63 Å", "energy_meV_per_magnetic_atom": 0.2}, {"order": "spins opposed in 1/4 of the Co–Co pairs at 3.00 Å and none at 9.63 Å", "energy_meV_per_magnetic_atom": 49}, {"order": "spins opposed in all of the Co–Co pairs at 3.00 Å and all at 9.63 Å", "energy_meV_per_magnetic_atom": 103}]}, "ground_state": {"method": "r²SCAN", "program": "dft", "energy_above_hull_meV_per_atom": 9}, "notes_on_the_results": {"notes": ["By their coarse meshes of k-points, the list's energies can be several meV off.", "The magnetic order is undecided, since the lowest states are too close to rank with confidence. One of them has opposed spins and no net moment, and the values are for another.", "This is the lowest state found from ten collinear starts. The list's distances and energies, per Co, are from rougher runs with fewer k-points, on the structure relaxed from parallel spins. With the two compared states relaxed and with the full k-points, the best other state lies 1.9 meV per Co higher. The list leaves out further states, from +52 up."]}}